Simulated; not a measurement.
{"material": "Mo(110) on SrO(001) (rock salt structure)", "family": "metal films on oxides and halides", "design": {"metal": "Mo(110)", "substrate": "SrO(001)"}, "interface": "Mo(110) on SrO(001) (rock salt structure)", "metal_structure": "bcc", "model": "A clean film on a clean face, at 0 K. It is strained to a common cell with at least six of its atoms to a layer, and never to a smaller one or a multiple of that, even where the two lattices match, so it usually meets the face at many different sites. The work of adhesion is the work to part them, or twice the metal's surface energy if that is less. The contact angle follows from it by the Young–Dupré equation.", "method": "r²SCAN+rVV10 with PAW at 450 eV, in the DFT code. The learned potential PET-MAD searched for the face's reconstruction and the film's placing, and DFT relaxed the lowest that it found, with the ceramic's lower half held and the film's outer layers rigid. There is no dipole correction. Each material's crystal and surface energy, and an insulator's band edges, were calculated once beforehand, and aren't among this design's timed runs.", "check_against_measurements": {"summary": "The work of adhesion was compared with published wetting, mostly read at second hand (Harding 1970, Ogino 1973, Li 1992, Gladkikh 2015, and others). Nearly all is of liquid drops, whose works were divided by 0.78, the median ratio of the liquids' measured tensions to the calculated surface energies. On 46 pairs, changes were 0.73 J/m² off, against 0.84 for predicting none, but changes of substrate alone were no better than predicting none, and Fe, Co and Ni on silica came out about 1 J/m² too low. So the least change is supported only for a change of metal. A single contact angle, fitted to all pairs, does better, at 0.60. Pairs that reacted in the laboratory were left out, though some are allowed here, such as Ti on MgO. The angle was not scored, and the height and the barrier are unchecked. Three pairs that were found later, on Y₂O₃ and BaTiO₃, were missed by 0.4 to 0.6 J/m², and leave those figures nearly as they are. Only 16 of the listed crystals were compared, so the rest are unchecked, as are films of Sb, Bi and compounds.", "properties": {"work of adhesion": {"bar": "missed, with an error in a change of 0.73 J/m² where at most 0.45 was allowed, and 73% of signs right where 80% were needed", "least_change_taken_as_resolved": "0.8 J/m²"}}, "failed": {"a work of adhesion's change between two substrates": "an error in a change of 0.68 J/m², against a bar of 0.45 and 0.60 for predicting no change"}}, "work_of_adhesion_J_per_m2": 1.2, "work_to_part_J_per_m2": 1.2, "work_to_part_before_sides_relax_J_per_m2": 2.19, "work_to_part_by_PET_MAD_J_per_m2": 0.82, "given_back_as_sides_relax_J_per_m2": {"film": 0.52, "ceramic": 0.48}, "contact_angle_degrees": 130, "metal_surface_energy_J_per_m2": 3.37, "ceramic_surface_energy_mean_of_both_faces_J_per_m2": 0.76, "first_layer_above_highest_ceramic_atom_angstrom": 2.44, "first_layer_to_nearest_ceramic_atom": {"Mo–O": {"least_angstrom": 2.04, "mean_angstrom": 3.18, "film_atoms": 15, "film_atoms_near_the_least": 4, "near_means_within_angstrom": 0.35}, "Mo–Sr": {"least_angstrom": 3.05, "mean_angstrom": 3.3, "film_atoms": 15, "film_atoms_near_the_least": 9, "near_means_within_angstrom": 0.35}}, "in_the_top_angstrom_of_a_cell_of_the_bare_face": "1 Sr and 1 O", "area_angstrom2": 105.7, "film_principal_strains": [0.0157, -0.0072], "angle_as_laid_between_film_shortest_in_plane_bond_and_face_shortest_repeat_degrees": 26.6, "k_mesh": [3, 2, 1], "electron_barrier_with_HSE06_edges_eV": 1.29, "ceramic_HSE06_gap_on_its_mesh_eV": 4.79, "barrier_range_over_the_middle_atoms_eV": 0.81, "barrier_definition": "The bulk's HSE06 conduction edge, lined up on the electrostatic potential at the slab's middle atoms, less the slab's r²SCAN+rVV10 Fermi level. The range is the span of those atoms' line-ups. That span is between single sites of a thin, relaxed slab, and isn't the mean's error. In 173 test designs the innermost atoms alone moved the mean by at most about 0.25 eV.", "bulk_HSE06_and_r2SCAN_edges_seconds_on_16_CPUs": 6, "structure_relaxed_by_PET_MAD": {"cell_angstrom": [[3.635, 7.269, 0.0], [-10.904, 7.269, 0.0], [0.0, 0.0, 28.411]], "elements": ["O", "O", "O", "O", "O", "O", "O", "O", "Sr", "Sr", "Sr", "Sr", "Sr", "Sr", "Sr", "Sr", "O", "O", "O", "O", "O", "O", "O", "O", "Sr", "Sr", "Sr", "Sr", "Sr", "Sr", "Sr", "Sr", "O", "O", "O", "O", "O", "O", "O", "O", "Sr", "Sr", "Sr", "Sr", "Sr", "Sr", "Sr", "Sr", "O", "O", "O", "O", "O", "O", "O", "O", "Sr", "Sr", "Sr", "Sr", "Sr", "Sr", "Sr", "Sr", "Mo", "Mo", "Mo", "Mo", "Mo", "Mo", "Mo", "Mo", "Mo", "Mo", "Mo", "Mo", "Mo", "Mo", "Mo", "Mo", "Mo", "Mo", "Mo", "Mo", "Mo", "Mo", "Mo", "Mo", "Mo", "Mo", "Mo", "Mo", "Mo", "Mo", "Mo", "Mo", "Mo", "Mo", "Mo", "Mo", "Mo", "Mo", "Mo", "Mo", "Mo", "Mo", "Mo", "Mo", "Mo", "Mo", "Mo", "Mo", "Mo", "Mo", "Mo", "Mo", "Mo", "Mo", "Mo", "Mo", "Mo", "Mo", "Mo", "Mo"], "positions_angstrom": [[-5.452, 9.086, 5.555], [-5.452, 12.721, 5.555], [-1.817, 5.451, 5.555], [-1.817, 9.086, 5.555], [-5.452, 5.451, 5.555], [-9.087, 9.086, 5.555], [1.817, 5.451, 5.555], [-1.817, 1.817, 5.555], [-7.27, 7.269, 5.5], [-7.27, 10.904, 5.5], [-3.635, 3.634, 5.5], [-3.635, 7.269, 5.5], [-3.635, 10.904, 5.5], [-7.27, 14.538, 5.5], [-0.0, 3.634, 5.5], [-0.0, 7.269, 5.5], [-7.27, 7.27, 8.036], [-7.27, 10.904, 8.036], [-3.635, 3.635, 8.036], [-3.635, 7.27, 8.036], [-3.635, 10.904, 8.036], [-0.0, 0.0, 8.036], [-0.0, 3.635, 8.036], [0.0, 7.27, 8.036], [-5.452, 9.087, 8.036], [-5.452, 12.722, 8.036], [-1.817, 5.452, 8.036], [-1.817, 9.087, 8.036], [-5.452, 5.452, 8.036], [-9.087, 9.087, 8.036], [1.817, 5.452, 8.036], [-1.817, 1.817, 8.036], [-5.447, 9.008, 10.71], [-5.401, 12.759, 10.648], [-1.871, 5.413, 10.77], [-1.817, 9.085, 10.679], [-5.396, 5.488, 10.771], [-9.086, 9.086, 10.692], [1.768, 5.411, 10.649], [-1.82, 1.891, 10.709], [-7.27, 7.272, 10.58], [-7.285, 10.902, 10.606], [-3.627, 3.623, 10.593], [-3.639, 7.277, 10.59], [-3.638, 10.911, 10.61], [0.016, -0.002, 10.604], [0.003, 3.629, 10.58], [0.004, 7.259, 10.612], [-7.222, 7.229, 13.8], [-7.327, 10.911, 13.007], [-3.522, 3.543, 13.782], [-3.734, 7.356, 13.795], [-3.593, 10.894, 12.986], [-10.84, 7.261, 13.002], [-0.031, 3.664, 13.803], [-0.038, 7.278, 12.99], [-5.453, 9.27, 13.314], [-5.535, 12.675, 13.247], [-1.735, 5.558, 13.392], [-1.817, 9.082, 13.272], [-5.524, 5.334, 13.388], [-9.084, 9.082, 13.355], [1.909, 5.49, 13.254], [-1.811, 1.626, 13.312], [3.572, 10.979, 15.784], [2.325, 8.674, 16.423], [4.713, 13.406, 16.382], [1.597, 12.834, 16.433], [0.233, 10.676, 15.77], [2.819, 15.377, 16.344], [-0.221, 14.755, 15.784], [-1.56, 12.554, 16.432], [-2.78, 10.026, 16.35], [-2.277, 16.709, 16.422], [-3.556, 14.443, 15.778], [-4.679, 11.995, 16.378], [-4.188, 18.74, 16.289], [-5.429, 16.333, 16.45], [-6.681, 13.93, 16.294], [5.119, 11.254, 18.453], [3.875, 8.878, 18.454], [2.69, 6.399, 18.442], [3.199, 13.139, 18.454], [1.951, 10.771, 18.445], [0.722, 8.41, 18.424], [1.251, 15.115, 18.436], [0.015, 12.7, 18.436], [-1.216, 10.284, 18.44], [-0.687, 16.991, 18.427], [-1.92, 14.627, 18.448], [-3.167, 12.261, 18.455], [-2.655, 18.997, 18.437], [-3.844, 16.521, 18.453], [-5.087, 14.144, 18.455], [3.53, 11.004, 20.688], [2.318, 8.581, 20.688], [4.741, 13.427, 20.688], [1.591, 12.942, 20.688], [0.38, 10.519, 20.688], [2.803, 15.366, 20.688], [-0.347, 14.881, 20.688], [-1.559, 12.458, 20.688], [-2.77, 10.035, 20.688], [-2.286, 16.82, 20.688], [-3.497, 14.396, 20.688], [-4.709, 11.973, 20.688], [-4.224, 18.758, 20.688], [-5.436, 16.335, 20.688], [-6.648, 13.912, 20.688], [5.105, 11.246, 22.911], [3.893, 8.823, 22.911], [2.682, 6.4, 22.911], [3.166, 13.185, 22.911], [1.955, 10.762, 22.911], [0.743, 8.338, 22.911], [1.228, 15.123, 22.911], [0.016, 12.7, 22.911], [-1.195, 10.277, 22.911], [-0.711, 17.062, 22.911], [-1.922, 14.639, 22.911], [-3.134, 12.216, 22.911], [-2.649, 19.0, 22.911], [-3.861, 16.577, 22.911], [-5.072, 14.154, 22.911]]}, "structure_relaxed_by_DFT": {"cell_angstrom": [[3.635, 7.269, 0.0], [-10.904, 7.269, 0.0], [0.0, 0.0, 28.411]], "elements": ["O", "O", "O", "O", "O", "O", "O", "O", "Sr", "Sr", "Sr", "Sr", "Sr", "Sr", "Sr", "Sr", "O", "O", "O", "O", "O", "O", "O", "O", "Sr", "Sr", "Sr", "Sr", "Sr", "Sr", "Sr", "Sr", "O", "O", "O", "O", "O", "O", "O", "O", "Sr", "Sr", "Sr", "Sr", "Sr", "Sr", "Sr", "Sr", "O", "O", "O", "O", "O", "O", "O", "O", "Sr", "Sr", "Sr", "Sr", "Sr", "Sr", "Sr", "Sr", "Mo", "Mo", "Mo", "Mo", "Mo", "Mo", "Mo", "Mo", "Mo", "Mo", "Mo", "Mo", "Mo", "Mo", "Mo", "Mo", "Mo", "Mo", "Mo", "Mo", "Mo", "Mo", "Mo", "Mo", "Mo", "Mo", "Mo", "Mo", "Mo", "Mo", "Mo", "Mo", "Mo", "Mo", "Mo", "Mo", "Mo", "Mo", "Mo", "Mo", "Mo", "Mo", "Mo", "Mo", "Mo", "Mo", "Mo", "Mo", "Mo", "Mo", "Mo", "Mo", "Mo", "Mo", "Mo", "Mo", "Mo", "Mo", "Mo", "Mo"], "positions_angstrom": [[-5.452, 9.086, 5.555], [-5.452, 12.721, 5.555], [-1.817, 5.451, 5.555], [-1.817, 9.086, 5.555], [-5.452, 5.451, 5.555], [-9.087, 9.086, 5.555], [1.817, 5.451, 5.555], [-1.817, 1.817, 5.555], [-7.27, 7.269, 5.5], [-7.27, 10.904, 5.5], [-3.635, 3.634, 5.5], [-3.635, 7.269, 5.5], [-3.635, 10.904, 5.5], [-7.27, 14.538, 5.5], [-0.0, 3.634, 5.5], [-0.0, 7.269, 5.5], [-7.27, 7.27, 8.036], [-7.27, 10.904, 8.036], [-3.635, 3.635, 8.036], [-3.635, 7.27, 8.036], [-3.635, 10.904, 8.036], [0.0, 0.0, 8.036], [0.0, 3.635, 8.036], [0.0, 7.27, 8.036], [-5.452, 9.087, 8.036], [-5.452, 12.722, 8.036], [-1.817, 5.452, 8.036], [-1.817, 9.087, 8.036], [-5.452, 5.452, 8.036], [-9.087, 9.087, 8.036], [1.817, 5.452, 8.036], [-1.817, 1.817, 8.036], [-5.451, 9.013, 10.675], [-5.402, 12.753, 10.611], [-1.87, 5.411, 10.738], [-1.814, 9.084, 10.642], [-5.395, 5.486, 10.737], [-9.084, 9.084, 10.661], [1.772, 5.414, 10.612], [-1.814, 1.884, 10.674], [-7.272, 7.269, 10.601], [-7.279, 10.907, 10.586], [-3.628, 3.617, 10.607], [-3.637, 7.281, 10.612], [-3.636, 10.908, 10.593], [0.015, -0.009, 10.585], [0.007, 3.629, 10.602], [0.006, 7.259, 10.593], [-7.227, 7.212, 13.739], [-7.338, 10.919, 12.966], [-3.51, 3.499, 13.74], [-3.744, 7.384, 13.73], [-3.588, 10.89, 12.958], [-10.826, 7.243, 12.963], [-0.027, 3.674, 13.736], [-0.04, 7.272, 12.958], [-5.469, 9.262, 13.276], [-5.523, 12.675, 13.222], [-1.747, 5.536, 13.347], [-1.812, 9.08, 13.244], [-5.511, 5.352, 13.348], [-9.081, 9.08, 13.301], [1.897, 5.488, 13.222], [-1.79, 1.628, 13.274], [3.574, 10.975, 15.775], [2.303, 8.662, 16.37], [4.722, 13.42, 16.33], [1.59, 12.912, 16.382], [0.254, 10.63, 15.783], [2.826, 15.385, 16.292], [-0.232, 14.786, 15.773], [-1.572, 12.523, 16.383], [-2.808, 10.03, 16.294], [-2.287, 16.768, 16.371], [-3.554, 14.445, 15.778], [-4.697, 11.993, 16.326], [-4.185, 18.75, 16.238], [-5.445, 16.347, 16.387], [-6.698, 13.94, 16.242], [5.115, 11.263, 18.408], [3.87, 8.884, 18.41], [2.684, 6.405, 18.395], [3.189, 13.151, 18.404], [1.948, 10.774, 18.417], [0.711, 8.406, 18.386], [1.234, 15.135, 18.402], [0.011, 12.711, 18.395], [-1.212, 10.288, 18.399], [-0.69, 17.014, 18.388], [-1.926, 14.648, 18.417], [-3.168, 12.268, 18.403], [-2.662, 19.018, 18.396], [-3.847, 16.536, 18.409], [-5.092, 14.157, 18.406], [3.525, 11.014, 20.624], [2.314, 8.591, 20.624], [4.737, 13.437, 20.624], [1.586, 12.953, 20.624], [0.375, 10.53, 20.624], [2.798, 15.376, 20.624], [-0.352, 14.891, 20.624], [-1.564, 12.468, 20.624], [-2.775, 10.045, 20.624], [-2.29, 16.83, 20.624], [-3.502, 14.406, 20.624], [-4.714, 11.983, 20.624], [-4.229, 18.768, 20.624], [-5.441, 16.345, 20.624], [-6.652, 13.922, 20.624], [5.1, 11.256, 22.847], [3.889, 8.833, 22.847], [2.677, 6.41, 22.847], [3.162, 13.195, 22.847], [1.95, 10.772, 22.847], [0.738, 8.349, 22.847], [1.223, 15.133, 22.847], [0.012, 12.71, 22.847], [-1.2, 10.287, 22.847], [-0.715, 17.072, 22.847], [-1.927, 14.649, 22.847], [-3.139, 12.226, 22.847], [-2.654, 19.01, 22.847], [-3.866, 16.587, 22.847], [-5.077, 14.164, 22.847]]}, "notes_on_the_results": {"warnings": ["The ceramic's top, from which the height is taken, is at its highest O, and 0.58 Å above the bare face's. Of the atoms in its outer 1 Å, 4 of 8 O have risen by 0.63 to 0.64 Å, 5 of 8 Sr have risen by 0.11 to 0.19 Å and 4 of 8 O have sunk by 0.13 to 0.14 Å. The rest have kept their heights within 0.1 Å."]}, "run_times": ["search of a film's placings with PET-MAD (124 atoms): 84 s on 16 vCPUs (AMD EPYC).", "r²SCAN+rVV10 relaxation of a slab, 5 runs (60 to 124 atoms): 37 to 501 s each on 16 vCPUs (AMD EPYC).", "r²SCAN+rVV10 levels of a slab (124 atoms): 74 s on 16 vCPUs (AMD EPYC)."]}